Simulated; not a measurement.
{"material": "amorphous SiO₂/largely crystalline HfO₂ with an oxide layer of 75% Li and 25% Ba", "family": "dipole layers between amorphous silica and largely crystalline hafnia", "design": {"dopant": "Li", "codopant": "Ba", "share": 25}, "added_cations_1e14_per_cm2": {"Ba": 1.81, "Li": 5.44}, "method": "Learned potentials made this structure. NEP89 quenched the two films, and PET-MAD relaxed them, and then, with every mass set to 25 u, melted the middle of the stack at 5000 K, held it at 3200 K for 4.5 ps, cooled it to 1400 K in 9 ps and then to 100 K, and relaxed it. r²SCAN at 500 eV (PAW, Γ point, dipole correction) then relaxed it for up to 12 steps, towards 0.12 eV/Å. Atoms tagged 0 stayed where the potentials put them, and those tagged 2 moved as one body. The undoped stacks' and crystalline oxides' values were calculated beforehand in the DFT code, with the same PAW files. A threshold shift is the vacuum step of a blank, which is the same stack with a layer of HfO₂, less this stack's.", "check_against_measurements": "This method missed its check: for six elements, differences between mean shifts were 0.32 V off, where 0.25 was allowed and predicting no change gives 0.44. That supports a large change's direction, and not its size. The other quantities are unchecked. No measured shift was compared for Ba. No measured shift was compared for Li.", "limits": "There is no silicon channel, gate metal or fixed charge, and the layer was put at the interface by hand. The potentials have no explicit long-range electrostatics. PET-MAD's energies favour large dipoles more than r²SCAN's do, so it probably exaggerates differences between layers. The slab's free faces can set its gap. The melt's height is fixed by an assumed volume for each oxide, which the added thickness mostly repeats.", "note": "This is one small glass. Its step scatters from glass to glass by 0.6 to 1.2 V, depending on the layer, so only the mean of many is a prediction. A state's shares are as the DFT code divides it among the atoms, and another division would give other shares.", "zero_of_the_shifts": "The blank only adds HfO₂ to HfO₂, which should shift nothing, yet its vacuum step lies 0.26 ± 0.05 V from that of the stack with no layer, for an unknown cause. So the zero of these shifts is unsure by about that much, and those from the blank were mostly more negative than the measured ones.", "threshold_shift_of_all_cells_V": {"mean": -1.077, "standard_error": 0.077, "cells": 126, "mean_from_the_stack_with_no_layer": -0.805}, "r2SCAN": {"vacuum_step_hafnia_less_silica_eV": -0.061, "slab_gap_eV": 4.013, "highest_filled_state_shares": {"O": 0.95, "Si": 0.0, "Hf": 0.05, "Li": 0.0, "Ba": 0.0}, "lowest_empty_state_shares": {"O": 0.43, "Si": 0.01, "Hf": 0.54, "Li": 0.01, "Ba": 0.01}, "threshold_shift_V": -0.393, "largest_force_left_eV_per_angstrom": 0.114, "dopants": {"Ba": {"effective_coordination_number": 7.56, "oxygen_bond_angstrom": 2.75, "share_of_its_oxygens_on_Si": 0.56, "share_of_its_oxygens_on_Hf": 0.62}, "Li": {"effective_coordination_number": 3.23, "oxygen_bond_angstrom": 1.948, "share_of_its_oxygens_on_Si": 0.62, "share_of_its_oxygens_on_Hf": 0.54}}, "Si_O_Si_bridges": 43, "oxygens_on_one_Si": 10, "O_O_bonds": 0}, "structure_from_the_learned_potentials": {"cell_angstrom": [10.5, 10.5, 28.0], "elements": "O O Si Si Si O O O Si O O Si O O Si O Si O Si Si O O O O O Si O Si O O O O Si O Si Si O O Si O O O O Si O O O O O O Si O O Si O O O O O O Si O Si O Si Si O O O Si Si O O O O O O O Hf O O Hf O Hf O Hf Hf O Hf O Hf Hf O O Hf O O O Hf O O O O O O Hf O O Hf O O Hf O O Hf O Hf O Hf O Hf Hf Hf O Hf O Hf O O O Hf O O O O O O O O O Hf O O Hf O O O Li Li O Li Ba Li Li Li Ba O", "tags": "1110001110011001101110100001111000000010001001111010111100111110101110002211112111212211122112112221222112211121111121111221221112121211221111121111111111111", "positions_angstrom": [[5.656, 10.369, 11.087], [9.827, 0.827, 10.419], [0.894, 6.29, 11.143], [5.177, 0.056, 6.912], [10.236, 8.836, 7.298], [8.065, 0.122, 8.611], [5.312, 1.887, 14.68], [2.439, 9.907, 10.227], [6.886, 9.684, 11.9], [1.141, 4.42, 7.691], [4.697, 5.555, 5.731], [3.721, 2.06, 14.296], [7.291, 0.005, 13.223], [2.021, 5.082, 5.326], [1.091, 3.98, 6.125], [1.052, 7.88, 11.474], [3.611, 9.501, 14.046], [6.965, 6.523, 6.875], [9.081, 10.078, 9.734], [4.854, 5.047, 9.528], [1.155, 6.263, 9.526], [5.476, 10.496, 8.475], [8.195, 6.625, 9.343], [4.266, 1.364, 6.513], [8.49, 2.088, 6.882], [3.159, 6.142, 5.857], [2.283, 10.496, 5.541], [5.49, 0.865, 9.854], [1.856, 5.375, 12.019], [1.617, 1.877, 10.699], [6.205, 8.24, 12.154], [9.384, 10.019, 6.502], [2.674, 8.983, 6.055], [4.204, 9.258, 6.632], [2.622, 1.268, 6.525], [8.585, 3.684, 6.538], [8.774, 4.814, 7.719], [2.877, 6.382, 7.444], [2.536, 0.946, 9.679], [6.706, 0.15, 6.306], [2.934, 7.616, 5.173], [1.292, 8.655, 6.886], [0.948, 10.332, 12.289], [8.154, 0.487, 7.033], [1.854, 2.555, 5.946], [8.185, 9.4, 10.903], [3.251, 4.724, 9.396], [5.155, 9.264, 14.415], [5.189, 6.546, 10.108], [9.471, 7.399, 7.105], [6.781, 3.312, 11.102], [7.084, 4.106, 5.947], [8.039, 4.109, 10.418], [0.356, 1.232, 11.596], [6.626, 1.994, 10.132], [7.268, 6.088, 11.765], [10.009, 3.853, 5.692], [5.543, 4.683, 8.095], [3.151, 8.808, 12.617], [9.834, 5.885, 11.327], [8.386, 5.681, 10.673], [5.349, 4.09, 10.751], [1.932, 9.208, 11.616], [2.164, 1.002, 8.085], [5.777, 6.768, 11.643], [2.068, 5.464, 8.507], [3.395, 3.131, 13.161], [4.014, 1.567, 9.904], [6.873, 3.169, 12.709], [8.352, 6.4, 7.737], [6.032, 5.204, 6.621], [10.206, 9.215, 8.878], [9.376, 3.309, 21.182], [1.87, 10.169, 20.564], [9.861, 1.686, 19.244], [4.7, 1.412, 19.175], [7.943, 1.678, 15.42], [7.622, 7.046, 17.5], [3.312, 8.57, 21.012], [10.26, 6.403, 16.973], [7.508, 4.628, 19.042], [8.519, 8.997, 17.469], [9.954, 8.653, 22.827], [5.717, 3.581, 19.268], [1.9, 1.574, 22.488], [3.081, 1.533, 20.826], [6.48, 0.087, 15.339], [4.923, 5.628, 19.753], [6.692, 3.409, 15.252], [4.13, 3.351, 20.978], [8.687, 1.39, 20.978], [0.625, 10.492, 18.823], [10.436, 8.608, 18.471], [6.811, 4.726, 21.723], [5.982, 10.331, 19.77], [4.264, 3.577, 17.811], [9.766, 7.003, 20.941], [7.213, 7.716, 22.753], [5.938, 6.59, 21.802], [7.148, 0.164, 17.463], [9.881, 10.144, 20.687], [1.505, 3.525, 20.689], [1.981, 8.621, 22.642], [7.177, 1.866, 19.638], [2.688, 8.869, 15.2], [0.627, 6.896, 22.402], [1.724, 6.785, 20.703], [2.014, 1.849, 18.91], [6.019, 7.235, 18.778], [2.058, 4.895, 18.37], [1.893, 5.0, 22.711], [3.568, 1.576, 17.434], [9.764, 3.354, 17.271], [9.769, 0.218, 17.202], [8.309, 1.805, 17.623], [2.473, 5.431, 15.008], [8.72, 5.213, 20.943], [6.718, 3.038, 17.253], [0.646, 3.508, 18.794], [4.836, 6.152, 12.765], [1.039, 6.85, 18.564], [3.024, 5.146, 21.003], [0.512, 3.358, 22.383], [4.6, 0.167, 16.512], [8.383, 8.512, 21.348], [9.896, 1.393, 22.67], [3.513, 8.749, 17.171], [10.083, 5.177, 19.25], [7.651, 9.022, 19.279], [7.38, 10.306, 21.346], [3.564, 5.262, 16.611], [9.917, 5.184, 22.723], [2.187, 10.358, 17.487], [5.397, 8.361, 20.565], [7.399, 6.833, 20.361], [2.821, 8.241, 19.092], [3.942, 6.736, 22.064], [4.308, 10.494, 21.25], [7.814, 9.069, 15.596], [5.138, 4.628, 15.341], [8.716, 5.239, 17.387], [2.288, 7.066, 17.031], [4.811, 6.843, 17.06], [0.688, 10.243, 22.276], [10.23, 2.019, 12.812], [8.013, 4.889, 15.544], [3.204, 0.573, 13.82], [1.968, 4.324, 13.637], [2.777, 3.602, 11.353], [5.234, 9.038, 18.277], [4.883, 4.3, 13.014], [6.524, 6.943, 14.776], [8.232, 1.734, 13.15], [3.061, 6.398, 13.253], [1.17, 6.629, 15.635], [0.549, 0.674, 14.939], [2.817, 2.337, 15.666]]}, "structure_after_r2SCAN": {"cell_angstrom": [10.5, 10.5, 28.0], "elements": "O O Si Si Si O O O Si O O Si O O Si O Si O Si Si O O O O O Si O Si O O O O Si O Si Si O O Si O O O O Si O O O O O O Si O O Si O O O O O O Si O Si O Si Si O O O Si Si O O O O O O O Hf O O Hf O Hf O Hf Hf O Hf O Hf Hf O O Hf O O O Hf O O O O O O Hf O O Hf O O Hf O O Hf O Hf O Hf O Hf Hf Hf O Hf O Hf O O O Hf O O O O O O O O O Hf O O Hf O O O Li Li O Li Ba Li Li Li Ba O", "tags": "1110001110011001101110100001111000000010001001111010111100111110101110002211112111212211122112112221222112211121111121111221221112121211221111121111111111111", "positions_angstrom": [[5.665, 10.363, 11.048], [9.785, 0.859, 10.41], [0.833, 6.252, 11.092], [5.177, 0.056, 6.912], [10.236, 8.836, 7.298], [8.065, 0.122, 8.611], [5.312, 1.85, 14.435], [2.438, 9.86, 10.091], [6.912, 9.663, 11.81], [1.141, 4.42, 7.691], [4.697, 5.555, 5.731], [3.736, 2.004, 14.011], [7.345, 0.009, 13.093], [2.021, 5.082, 5.326], [1.091, 3.98, 6.125], [1.039, 7.829, 11.431], [3.675, 9.464, 13.769], [6.965, 6.523, 6.875], [9.092, 10.084, 9.719], [4.841, 5.039, 9.511], [1.098, 6.252, 9.478], [5.476, 10.496, 8.475], [8.165, 6.633, 9.331], [4.266, 1.364, 6.513], [8.49, 2.088, 6.882], [3.159, 6.142, 5.857], [2.283, 10.496, 5.541], [5.491, 0.874, 9.841], [1.768, 5.274, 11.915], [1.62, 1.85, 10.636], [6.233, 8.221, 12.029], [9.384, 10.019, 6.502], [2.674, 8.983, 6.055], [4.204, 9.258, 6.632], [2.622, 1.268, 6.525], [8.585, 3.684, 6.538], [8.774, 4.814, 7.719], [2.877, 6.382, 7.444], [2.556, 0.923, 9.652], [6.706, 0.15, 6.306], [2.934, 7.616, 5.173], [1.292, 8.655, 6.886], [0.951, 10.263, 12.145], [8.154, 0.487, 7.033], [1.854, 2.555, 5.946], [8.213, 9.345, 10.846], [3.237, 4.71, 9.391], [5.192, 9.212, 14.211], [5.154, 6.561, 10.012], [9.471, 7.399, 7.105], [6.797, 3.314, 11.054], [7.084, 4.106, 5.947], [8.054, 4.1, 10.363], [0.382, 1.209, 11.542], [6.629, 2.001, 10.094], [7.177, 6.026, 11.712], [10.009, 3.853, 5.692], [5.543, 4.683, 8.095], [3.23, 8.746, 12.36], [9.768, 5.915, 11.328], [8.341, 5.676, 10.649], [5.368, 4.099, 10.727], [1.942, 9.147, 11.471], [2.164, 1.002, 8.085], [5.716, 6.78, 11.55], [2.068, 5.464, 8.507], [3.394, 3.103, 12.915], [4.018, 1.568, 9.889], [6.946, 3.171, 12.654], [8.352, 6.4, 7.737], [6.032, 5.204, 6.621], [10.206, 9.215, 8.878], [9.391, 3.283, 20.857], [1.885, 10.143, 20.238], [9.884, 1.68, 18.94], [4.716, 1.392, 18.859], [7.954, 1.672, 15.173], [7.634, 7.007, 17.201], [3.328, 8.544, 20.686], [10.258, 6.405, 16.655], [7.553, 4.57, 18.726], [8.555, 8.952, 17.196], [9.969, 8.627, 22.501], [5.742, 3.536, 18.937], [1.916, 1.548, 22.163], [3.096, 1.507, 20.5], [6.498, 0.072, 15.132], [4.945, 5.596, 19.422], [6.701, 3.394, 14.924], [4.145, 3.325, 20.652], [8.702, 1.364, 20.652], [0.63, 10.478, 18.528], [10.466, 8.582, 18.165], [6.826, 4.699, 21.397], [6.006, 10.306, 19.443], [4.25, 3.55, 17.49], [9.782, 6.977, 20.615], [7.228, 7.69, 22.428], [5.953, 6.563, 21.476], [7.159, 0.148, 17.204], [9.896, 10.118, 20.361], [1.52, 3.499, 20.363], [1.996, 8.595, 22.316], [7.185, 1.855, 19.337], [2.68, 8.899, 14.899], [0.642, 6.87, 22.076], [1.739, 6.759, 20.378], [2.019, 1.829, 18.581], [6.021, 7.199, 18.464], [2.082, 4.888, 18.067], [1.908, 4.974, 22.386], [3.578, 1.553, 17.135], [9.785, 3.335, 16.958], [9.768, 0.193, 16.932], [8.316, 1.81, 17.317], [2.415, 5.283, 14.782], [8.735, 5.187, 20.617], [6.697, 3.005, 16.959], [0.661, 3.489, 18.477], [4.733, 6.208, 12.645], [1.069, 6.833, 18.24], [3.039, 5.12, 20.677], [0.528, 3.332, 22.057], [4.596, 0.138, 16.234], [8.398, 8.486, 21.023], [9.911, 1.366, 22.344], [3.538, 8.721, 16.858], [10.109, 5.162, 18.922], [7.669, 8.985, 18.976], [7.395, 10.28, 21.02], [3.571, 5.225, 16.333], [9.932, 5.157, 22.398], [2.195, 10.321, 17.19], [5.412, 8.335, 20.239], [7.412, 6.804, 20.034], [2.85, 8.203, 18.765], [3.957, 6.71, 21.738], [4.323, 10.467, 20.924], [7.849, 9.048, 15.342], [5.138, 4.601, 15.024], [8.739, 5.213, 17.082], [2.291, 7.049, 16.683], [4.818, 6.822, 16.742], [0.703, 10.216, 21.95], [10.352, 2.008, 12.791], [8.034, 4.849, 15.251], [3.294, 0.526, 13.461], [1.813, 4.107, 13.495], [2.713, 3.599, 11.223], [5.269, 9.008, 17.95], [4.769, 4.382, 12.955], [6.581, 6.926, 14.581], [8.39, 1.715, 13.157], [2.958, 6.232, 13.143], [1.121, 6.477, 15.366], [0.707, 0.432, 14.792], [2.787, 2.234, 15.355]]}, "run_times": ["melt and quench of 2 cells with the learned potential PET-MAD, 64 runs (157 atoms): 1,957 to 4,808 s each on 4 vCPUs (AMD EPYC, Intel Xeon).", "r²SCAN relaxation, 126 runs (157 atoms): 85 to 944 s each on 16 vCPUs (AMD EPYC, Intel Xeon).", "HSE06 single point, 4 runs (157 atoms): 383 to 562 s each on 16 vCPUs (AMD EPYC)."]}